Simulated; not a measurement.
{"series": "IrI* → Ir* + I*, on the clean faces of conductors", "what_changes": "the face", "about": "These values are gathered from the members' own records, and the series may have further members that aren't given here. A pair of members is compared in the methods that have both. The methods disagree on it if two put it in opposite orders, each by more than any stated margin, and it's otherwise too close to tell if one is within that margin. Signs are counted likewise. A percentage is null where the mean size is within the margin. Agreement between methods doesn't show that they're right.", "quantities": [{"quantity": "the reaction's energy, in eV", "methods_and_checks": ["Plane-wave PAW DFT. rev-vdW-DF2 made the structures and vibrations, from starts that learned potentials proposed, and r²SCAN+rVV10, optB88-vdW and RPBE are single points on those structures. optB88-vdW is close kin to rev-vdW-DF2, so their agreement shows little, and RPBE has no dispersion, so it binds large fragments too weakly. A star marks what is adsorbed. Each fragment is alone in its cell on a clean face, where a film that grows is crowded and rough. Energies are electronic, with no zero-point energy unless they say so. Against 9 binding energies of H, O and small molecules on Ru, Rh and Ir, derived from measurements, the mean absolute error was 0.33 eV (29% of the mean size) in rev-vdW-DF2, 0.49 (43%) in r²SCAN+rVV10, 0.33 (29%) in optB88-vdW and 0.29 (25%) in RPBE. In rev-vdW-DF2, all of them were too strong. RPBE's error is mostly that of NH₃ and two alkanes, which it binds too weakly or not at all. In rev-vdW-DF2, 7 differences between them of over 0.2 eV (0.61 on average) were 25% off, and 100% had the right sign. So rev-vdW-DF2 missed our pass mark (0.2 eV and 25%, with differences under 50% off and 85% right in sign). Trends between faces are barely tested. No measured case had a halogen, a precursor or a large ligand, or was on Mo or a compound. In all 26 whole reactions that were checked against tabulated enthalpies (of metal halides, carbonyls and RuO₄), all four methods put the way from the gaseous precursor to the film too far uphill, by a mean 1.6 to 1.9 eV a molecule (47% to 57% of the mean size). Their spread doesn't show this error, and how it's shared among the steps is unknown."], "members": [{"member": "Ir(111)", "rev-vdW-DF2": 0.17, "r²SCAN+rVV10": 0.11, "optB88-vdW": 0.25, "RPBE": 0.58}, {"member": "IrAl(110)", "rev-vdW-DF2": 0.17, "r²SCAN+rVV10": 0.14, "optB88-vdW": 0.23, "RPBE": 0.36}, {"member": "IrSi(011)", "rev-vdW-DF2": 0.56, "r²SCAN+rVV10": 0.61, "optB88-vdW": 0.51, "RPBE": 0.41}], "agreement": {"margin": 0.05, "all methods but RPBE": {"on_each_member's_sign": {"agree": 3, "disagree": 0}, "on_each_pair's_order": {"agree": 2, "disagree": 0, "too_close_to_tell": 1}}, "all methods": {"on_each_member's_sign": {"agree": 3, "disagree": 0}, "on_each_pair's_order": {"agree": 0, "disagree": 1, "too_close_to_tell": 2}}, "r²SCAN+rVV10 against rev-vdW-DF2": {"on_each_member's_sign": {"agree": 3, "disagree": 0}, "on_each_pair's_order": {"agree": 2, "disagree": 0, "too_close_to_tell": 1}, "mean_difference": -0.0133, "mean_absolute_difference_as_percent_of_the_mean_size": 15.6, "mean_absolute_difference_in_changes_between_members_as_percent_of_their_mean_size": 28.2}, "optB88-vdW against rev-vdW-DF2": {"on_each_member's_sign": {"agree": 3, "disagree": 0}, "on_each_pair's_order": {"agree": 2, "disagree": 0, "too_close_to_tell": 1}, "mean_difference": 0.03, "mean_absolute_difference_as_percent_of_the_mean_size": 21.1, "mean_absolute_difference_in_changes_between_members_as_percent_of_their_mean_size": 33.3}, "RPBE against rev-vdW-DF2": {"on_each_member's_sign": {"agree": 3, "disagree": 0}, "on_each_pair's_order": {"agree": 0, "disagree": 1, "too_close_to_tell": 2}, "mean_difference": 0.15, "mean_absolute_difference_as_percent_of_the_mean_size": 83.3, "mean_absolute_difference_in_changes_between_members_as_percent_of_their_mean_size": 143.6}}}, {"quantity": "the barrier, as the rise from the reactants to the highest of them, the top and the products, in eV", "methods_and_checks": ["Plane-wave PAW DFT. rev-vdW-DF2 made the structures and vibrations, from starts that learned potentials proposed, and r²SCAN+rVV10, optB88-vdW and RPBE are single points on those structures. optB88-vdW is close kin to rev-vdW-DF2, so their agreement shows little, and RPBE has no dispersion, so it binds large fragments too weakly. A star marks what is adsorbed. Each fragment is alone in its cell on a clean face, where a film that grows is crowded and rough. Energies are electronic, with no zero-point energy unless they say so. Against 15 barriers of small molecules on Ru, Rh, Ir and NiAl, derived from measurements (three are those of functionals that match molecular beams, one of them RPBE), the mean absolute error was 0.41 eV (46% of the mean size) in rev-vdW-DF2, 0.50 (55%) in r²SCAN+rVV10, 0.35 (39%) in optB88-vdW and 0.16 (18%) in RPBE. On average rev-vdW-DF2 put the 7 from the gas 0.56 eV (77%) too low, the 5 splittings on the surface 0.29 eV (31%) too low and the 3 recombinations 0.28 eV (22%) too high. In rev-vdW-DF2, 29 differences between them of over 0.2 eV (0.87 on average) were 58% off, and 86% had the right sign. So rev-vdW-DF2 missed our pass mark (0.2 eV and 25%, with differences under 50% off and 85% right in sign). RPBE met it. Trends between faces are barely tested. No measured case had a halogen, a precursor or a large ligand, or was on Mo or a silicide. In all 26 whole reactions that were checked against tabulated enthalpies (of metal halides, carbonyls and RuO₄), all four methods put the way from the gaseous precursor to the film too far uphill, by a mean 1.6 to 1.9 eV a molecule (47% to 57% of the mean size). Their spread doesn't show this error, and how it's shared among the steps is unknown."], "members": [{"member": "Ir(111)", "rev-vdW-DF2": 0.41, "r²SCAN+rVV10": 0.41, "optB88-vdW": 0.46, "RPBE": 0.8}, {"member": "IrAl(110)", "rev-vdW-DF2": 0.34, "r²SCAN+rVV10": 0.33, "optB88-vdW": 0.36, "RPBE": 0.53}, {"member": "IrSi(011)", "rev-vdW-DF2": 0.56, "r²SCAN+rVV10": 0.61, "optB88-vdW": 0.51, "RPBE": 0.42}], "agreement": {"margin": 0.05, "all methods but RPBE": {"on_each_member's_sign": {"agree": 3, "disagree": 0}, "on_each_pair's_order": {"agree": 2, "disagree": 0, "too_close_to_tell": 1}}, "all methods": {"on_each_member's_sign": {"agree": 3, "disagree": 0}, "on_each_pair's_order": {"agree": 1, "disagree": 2}}, "r²SCAN+rVV10 against rev-vdW-DF2": {"on_each_member's_sign": {"agree": 3, "disagree": 0}, "on_each_pair's_order": {"agree": 3, "disagree": 0}, "mean_difference": 0.0133, "mean_absolute_difference_as_percent_of_the_mean_size": 4.6, "mean_absolute_difference_in_changes_between_members_as_percent_of_their_mean_size": 27.3}, "optB88-vdW against rev-vdW-DF2": {"on_each_member's_sign": {"agree": 3, "disagree": 0}, "on_each_pair's_order": {"agree": 2, "disagree": 0, "too_close_to_tell": 1}, "mean_difference": 0.00667, "mean_absolute_difference_as_percent_of_the_mean_size": 9.2, "mean_absolute_difference_in_changes_between_members_as_percent_of_their_mean_size": 45.5}, "RPBE against rev-vdW-DF2": {"on_each_member's_sign": {"agree": 3, "disagree": 0}, "on_each_pair's_order": {"agree": 1, "disagree": 2}, "mean_difference": 0.147, "mean_absolute_difference_as_percent_of_the_mean_size": 55.0, "mean_absolute_difference_in_changes_between_members_as_percent_of_their_mean_size": 240.9}}}]}